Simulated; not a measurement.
{"formula": "Ca8Rh2Sn", "space_group": "C2/m", "property": "orbital make-up of the electronic states", "method": {"name": "r²SCAN, with Löwdin's projections of the states", "program": "our DFT code", "known_error": "In our tests on 61 crystals, our DFT code and VASP agreed within 0.05 eV on a centre and 1 point on a share nine times in ten, but another choice of orbitals often changes a share by 10 to 60% of itself, and typically moves a centre by 0.1 eV, or by 0.3 for an early metal's d and 0.7 for a metal's p."}, "notes": ["Our DFT code projects the states on free atoms' orbitals, made orthogonal by Löwdin's method, and our own script averages over energy, so counts and shares are approximate.", "A shell's centre is the mean energy of the middle 80% of its filled states, over all its element's atoms, and its marks are the means around their 10% and 90% points. Its count includes its share of the bonds, so a formally empty shell has one too.", "Energies are from the Fermi level, and states are counted down to −12 eV, or −17 for Sn 5s and Sn 5p. A shell may have gaps between its marks, so its centre is a mean and needn't be a level. Weight in a distant band can pull a mark far out, and the centre too.", "Densities of states are of both spins, and are converged to about 5%, except beside narrow peaks and in dips. Those at the Fermi level are averaged over about 0.1 eV, so beside a steep edge they take in its tail.", "The rest of the states lies in shells that aren't named, such as most elements' outer s, or in no orbital, as between the atoms. Most metals' empty p shells aren't projected on, so their neighbours' counts and shares take in part of that weight.", "The empty d shell of Ca is projected on for the shares, and not for the counts.", "The d shell of Ca is wide enough to take in part of the neighbours' states, so its weight at the Fermi level can be too high.", "These states are calculated without spin–orbit coupling, which would split Sn 5p."], "values": {"filled_shells": {"Rh 4d": {"electrons_per_atom": 9.1, "centre_eV": -1.79, "lower_mark_eV": -2.1, "upper_mark_eV": -1.5}, "Sn 5s": {"electrons_per_atom": 1.8, "centre_eV": -6.96, "lower_mark_eV": -7.2, "upper_mark_eV": -4.4}, "Sn 5p": {"electrons_per_atom": 4.4, "centre_eV": -1.55, "lower_mark_eV": -2.7, "upper_mark_eV": -0.4}}, "states_at_the_fermi_level_per_eV_per_atom": 0.59, "mean_states_per_eV_per_atom_in_ranges_from_the_fermi_level": {"−1.5 to 0 eV": 0.55, "−0.3 to 0 eV": 0.69, "0 to 0.3 eV": 0.47, "0 to 1.5 eV": 0.7}, "shares_at_the_fermi_level_percent": {"Ca 3d": 52, "Sn 5p": 8, "Rh 4d": 7, "the rest": 33}, "states_at_the_fermi_level_per_eV_per_atom_of_its_element": {"Ca 3d": 0.42, "Rh 4d": 0.21, "Sn 5s": 0.017, "Sn 5p": 0.5}}, "structure": {"cell": {"a": 9.113, "b": 13.453, "c": 5.526, "beta": 103.36}, "sites": [["Ca", "4g", 0, 0.2454, 0], ["Ca", "4i", 0.3791, 0, 0.2015], ["Ca", "8j", 0.1931, 0.1345, 0.5765], ["Rh", "4h", 0, 0.3178, 0.5], ["Sn", "2a", 0, 0, 0]], "relaxed_in": "r²SCAN", "starting_structure": "a calculated one from the Alexandria database"}, "ground_state": {"method": "r²SCAN", "program": "our DFT code", "energy_above_hull_meV_per_atom": 71, "magnetic_order": "none"}, "notes_on_the_results": {"notes": ["Within 1.5 eV of the Fermi level the density of states, per eV and atom and averaged over about 0.1 eV, is highest (1.35) at the lower end of that range. Within 1.5 eV of the Fermi level it is lowest (0.22) at −1.00 eV."]}, "run_times": {"this_property": ["Our DFT code, r²SCAN single point with density of states, 2 runs (11 atoms, 175 k-points, 972-point k-mesh for the density of states): 59 to 72 s each on 16 vCPUs (Intel Xeon).", "Of these, the runs added for the analysis of the shells (methods run: r²SCAN) used 16 vCPU-minutes.", "Of these, the runs added for the analysis of the Fermi level (methods run: r²SCAN) used 19 vCPU-minutes.", "A calculation may also rest on runs that weren't added for it."]}}